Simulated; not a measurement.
{"formula": "Tm2SiO5", "space_group": "P2_1/c", "property": "lattice thermal conductivity", "of": {"temperature_K": 300}, "method": {"name": "the phonons' Boltzmann equation with three-phonon, four-phonon and isotope scattering, and wave-like tunnelling between branches, on forces from r²SCAN", "program": "Our DFT code, phono3py 4.13 and FourPhonon 1.3, with our own scripts for the force constants", "known_error": "In our test of r²SCAN near 300 K on 44 crystals that are bonded in three dimensions, it lay typically 13% above single crystals' measured values and 50% above polycrystals', and one in ten was off by a factor of 2."}, "notes": ["The conductivity is a mean over directions, for the perfect lattice as it is at 0 K, whether or not that survives to this temperature.", "The force constants were fitted to the forces in 70 randomly displaced supercells, with Born charges found by perturbation theory in our DFT code with r²SCAN.", "The strongest bonds set the cubic forces' share, which says little of a loosely held atom.", "The carriers' medians are weighted by the heat that each mode carries, and that of the free path needn't be the product of the other two. These medians follow whichever modes still carry the heat, so more scattering can raise them.", "The carriers' speed along a direction is only its part that way, and the figures that name no direction are of the mean.", "Branches are counted from the lowest at each wavevector.", "The phonons' mesh has 175 wavevectors, and a listed mode's share of the heat is that of all its equivalent wavevectors together. The modes nearest Γ also stand for the longer waves that the mesh misses, so their shares, and those of the lowest frequencies, depend on the mesh.", "Tunnelling between branches is in the conductivity, and is left out of the shares of the heat and of the medians.", "The 4f levels of Tm, which scatter phonons and hold heat in a real crystal, are left out.", "An element's sites are numbered in the order in which the structure lists them.", "Wavevectors q are in the reciprocal axes of the conventional cell.", "Our tests of these vibrations against measurement had no crystal with a partly filled 4f shell in the core.", "The remaining notes are on the crystal's structure and ground state.", "A real form can lie above another if it is made at high pressure or temperature. DFT can also misrank two forms, as r²SCAN puts rutile above anatase, and hcp Co above bcc.", "Tm is calculated as trivalent, with its 4f electrons held in the core, so their moment and levels are left out. Its PAW file is pslibrary's, regenerated with an added f projector that was set by agreement with VASP.", "Tm's empty 4f level may really lie below the conduction band, and narrow the gap.", "The gap in r²SCAN is usually too narrow, unless a real 4f level lies inside it."], "caution": "The crystal's structure or ground state is in some doubt; see the notes after the results.", "structure": {"cell": {"a": 9.001, "b": 6.679, "c": 6.599, "beta": 103.45}, "sites": [["Tm", "4e", 0.031, 0.1211, 0.2315], ["Tm", "4e", 0.3623, 0.1404, 0.0296], ["Si", "4e", 0.2985, 0.5937, 0.0128], ["O", "4e", 0.1104, 0.1201, 0.931], ["O", "4e", 0.1141, 0.6416, 0.9837], ["O", "4e", 0.2888, 0.0654, 0.3176], ["O", "4e", 0.3644, 0.0597, 0.7028], ["O", "4e", 0.3975, 0.7076, 0.5106]], "relaxed_in": "r²SCAN", "starting_structure": "a measured one from the Crystallography Open Database"}, "values": {"conductivity_W_per_m_K": 3.7, "conductivity_by_axis_W_per_m_K": {"a": 2.6, "b": 4.3, "c": 4.5}, "principal_conductivities_W_per_m_K": [2.2, 4.3, 4.6], "isotopically_pure_conductivity_W_per_m_K": 3.7, "conductivity_in_100_nm_grains_W_per_m_K": 2.6, "conductivity_by_axis_within_one_100_nm_grain_W_per_m_K": {"a": 1.9, "b": 3.0, "c": 3.1}, "frequency_below_which_heat_is_carried_in_100_nm_grains_cm-1": {"50%": 61, "90%": 226}, "percent_of_heat_by_the_lowest_three_branches_in_100_nm_grains": 65, "lattice_thermal_diffusivity_mm2_per_s": 1.5, "isochoric_heat_capacity_MJ_per_m3_K": 2.48, "heat_carriers": {"median_free_path_nm": 37, "median_speed_km_per_s": 2.8, "median_lifetime_ps": 11, "percent_of_heat_capacity_that_carries_half_the_heat": 0.58}, "heat_carriers_along_the_best_direction": {"median_speed_km_per_s": 2.6, "median_lifetime_ps": 11, "percent_of_heat_capacity_that_carries_half_the_heat": 0.33}, "heat_carriers_along_the_worst_direction": {"median_speed_km_per_s": 1.3, "median_lifetime_ps": 9.9, "percent_of_heat_capacity_that_carries_half_the_heat": 0.46}, "frequency_below_which_heat_is_carried_cm-1": {"50%": 51, "90%": 152}, "percent_of_heat_by_frequency_cm-1": {"0 to 50": 48, "50 to 100": 34, "100 to 150": 8, "150 to 200": 3, "200 to 250": 1, "250 to 300": 1, "300 to 350": 1, "over 350": 5}, "percent_of_heat_by_branch": {"1": 27, "2": 29, "3": 20, "4": 2, "5": 2, "6": 1, "7 to 96": 20}, "modes_that_carry_the_most_heat": [{"branch": 2, "at": "q = (0, 1/5, 0)", "equivalent_wavevectors": 2, "frequency_cm-1": 33, "speed_km_per_s": 3.1, "lifetime_ps": 57, "percent_of_heat": 4.8}, {"branch": 3, "at": "q = (0, 1/5, 0)", "equivalent_wavevectors": 2, "frequency_cm-1": 59, "speed_km_per_s": 5.0, "lifetime_ps": 19, "percent_of_heat": 4.2}, {"branch": 1, "at": "q = (1/5, 0, −1/7)", "equivalent_wavevectors": 2, "frequency_cm-1": 31, "speed_km_per_s": 3.2, "lifetime_ps": 55, "percent_of_heat": 3.5}, {"branch": 2, "at": "q = (0, 0, 1/7)", "equivalent_wavevectors": 2, "frequency_cm-1": 24, "speed_km_per_s": 3.2, "lifetime_ps": 58, "percent_of_heat": 3.4}, {"branch": 3, "at": "q = (1/5, 0, 0)", "equivalent_wavevectors": 2, "frequency_cm-1": 39, "speed_km_per_s": 4.9, "lifetime_ps": 20, "percent_of_heat": 2.9}, {"branch": 2, "at": "q = (1/5, 0, −1/7)", "equivalent_wavevectors": 2, "frequency_cm-1": 32, "speed_km_per_s": 3.5, "lifetime_ps": 36, "percent_of_heat": 2.7}, {"branch": 1, "at": "q = (0, 1/5, 1/7)", "equivalent_wavevectors": 4, "frequency_cm-1": 33, "speed_km_per_s": 3.1, "lifetime_ps": 20, "percent_of_heat": 2.6}, {"branch": 3, "at": "q = (0, 1/5, 1/7)", "equivalent_wavevectors": 4, "frequency_cm-1": 69, "speed_km_per_s": 4.0, "lifetime_ps": 11, "percent_of_heat": 2.4}], "heat_capacity_weighted_anharmonic_linewidth_percent_of_frequency": 2.0, "cubic_forces_at_classical_thermal_displacements_percent_of_harmonic": 13, "four_phonon_percent_of_heat_carrying_phonons_scattering": 6, "tunnelling_percent_of_conductivity": 12}, "ground_state": {"method": "r²SCAN", "program": "our DFT code", "energy_above_hull_meV_per_atom": 16, "magnetic_order_without_4f_moments": "none"}, "notes_on_the_results": {"notes": ["The direction of the lowest principal value lies 11° from the normal to b and c.", "The conductivity would be 6% higher without four-phonon scattering, and 1% lower in the relaxation-time approximation.", "Our own correction for the longest sound waves, which phono3py's mesh samples poorly, gives 17% of the conductivity.", "The grains' walls are taken to scatter every phonon. The conductivity in grains includes 0.43 W/(m K) of tunnelling, which was calculated again with the walls' scattering added to the modes' widths. The values by axis within one grain include tunnelling.", "Tunnelling isn't calculated again for the mean values without four-phonon scattering and with one isotope of each element, but is held at 0.42 W/(m K).", "By the fitted force constants, the lowest optical mode at Γ is 72 cm⁻¹, moving the atoms mostly along c, with 85% of its kinetic energy on Tm (84% on Tm2) and 11% on O; and the lowest mode of the waves that double the cell, at q = (1/2, 0, 0), is 16 cm⁻¹, moving the atoms mostly along c, with 81% of its kinetic energy on Tm (46% on Tm2 and 35% on Tm1) and 14% on O. Under 40 cm⁻¹ the fit can be off by tens of cm⁻¹, and can hide a weak instability. A mode can be low because its atoms are heavy, so these shares needn't show which atom is held most loosely.", "A separate calculation of its harmonic spectrum, by frozen waves, found no imaginary mode at its own wavevectors.", "The remaining notes are on the crystal's structure and ground state.", "The crystal lies 16 meV per atom above another structure of this formula, one built by analogy with a form of Er₂SiO₅, in space group C2/c."]}, "run_times": {"this_property": ["Drawing of randomly displaced supercells: 5 s on 4 vCPUs (AMD EPYC).", "Our DFT code, r²SCAN single point, 74 runs: from 9 s (96 atoms, 4 k-points) to 46 s (160 atoms, 6 k-points) on 16 vCPUs (AMD EPYC), summing to 26 min.", "Our DFT code, r²SCAN DFPT permittivity and Born charges with their ground state (32 atoms, 24 k-points, 96-point k-mesh for the field's response in a reduced basis): 4.2 min on 16 vCPUs (AMD EPYC).", "phono3py and FourPhonon, phonon Boltzmann transport with three-phonon scattering and randomly sampled four-phonon processes, after a fit of force constants to given forces (32 atoms, 175 three-phonon q-points): 9.7 min on 16 vCPUs (Intel Xeon).", "Together these used 11 vCPU-hours."]}}